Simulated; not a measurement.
{"formula": "K2MgU2Se6", "space_group": "C2/m", "property": "magnetic ground state among collinear orders", "method": {"name": "r²SCAN+rVV10", "program": "dft", "known_error": "On compounds of Ce, Yb and the actinides in our tests, it told rightly whether a magnet has a net moment or is an antiferromagnet in 29 of 41, and gave moments to 30 of 43 that have no magnetic order. Its competing phases and elements may have used any of our builds. Put on one zero, their energies agreed within 0.13 meV per atom in nine of ten, but about one magnetic run in fifty ended in another state."}, "notes": ["The moments are spins alone, and a site's is that within a sphere whose radius is about 0.4 of its atom's shortest bond.", "A label such as Se1 counts that element's sites, in the structure's order.", "The values with spin–orbit coupling rest on a further run, with no atom moved and the spins started along c. All the others leave it out. A small change in an actinide's spin doesn't show that the coupling matters little.", "The polarisation is averaged over about 0.1 eV.", "A partly filled 5f shell has several states in r²SCAN, and a calculation can end in one that is up to 0.1 eV per atom above the lowest, with another gap and another ranking of the magnetic orders.", "The moments on uranium are the spins alone, without the orbital moment, which opposes the spin and is usually as large or larger. The real moments on uranium, and their order, may be quite different, or they may vanish.", "The ground state's two gaps alone don't show whether spin–orbit coupling has inverted the bands.", "r²SCAN+rVV10 can give a metal moments that are too large, or that the real one lacks, and can choose the wrong order."], "caution": "Some of these results are doubtful; see the notes after them.", "structure": {"cell": {"a": 7.095, "b": 12.284, "c": 8.039, "beta": 106.96}, "sites": [["K", "4g", 0, 0.1652, 0], ["Mg", "2c", 0, 0, 0.5], ["U", "4h", 0, 0.3338, 0.5], ["Se", "4i", 0.2626, 0, 0.3006], ["Se", "8j", 0.2331, 0.1666, 0.7025]], "relaxed_in": "r²SCAN+rVV10", "starting_structure": "a calculated one from the Alexandria database"}, "values": {"magnetic_order": "ferromagnetic", "kind_of_order_is_decided_in_this_method": false, "net_moment_μB_per_formula_unit": 4.0, "magnetisation_T": 0.14, "site_moments_μB": {"U": 2.03, "Se1": -0.08, "Se2": -0.08}, "spin_polarisation_at_fermi_level_percent": 100, "whole_band_gap_of_the_insulating_spin_eV": 2.79, "with_spin_orbit": {"sizes_of_spin_moments_μB": {"U": 1.88}, "net_spin_moment_μB_per_formula_unit": 3.78}, "without_it_on_the_same_k_points": {"sizes_of_spin_moments_μB": {"U": 2.03}, "net_spin_moment_μB_per_formula_unit": 4.0}, "list_of_orders": [{"order": "spins opposed in none of the U–U pairs at 4.08 Å, none at 4.10 Å and all at 8.04 Å", "energy_meV_per_magnetic_atom": -0.1}, {"order": "parallel spins", "energy_meV_per_magnetic_atom": 0}, {"order": "spins opposed in none of the U–U pairs at 4.08 Å, half at 4.10 Å and none at 8.04 Å", "energy_meV_per_magnetic_atom": 12.5}, {"order": "spins opposed in none of the U–U pairs at 4.08 Å, half at 4.10 Å and all at 8.04 Å", "energy_meV_per_magnetic_atom": 12.5}, {"order": "spins opposed in all of the U–U pairs at 4.08 Å, none at 4.10 Å and none at 8.04 Å", "energy_meV_per_magnetic_atom": 17.0}]}, "ground_state": {"method": "r²SCAN+rVV10", "program": "dft", "energy_above_hull_meV_per_atom": 21}, "notes_on_the_results": {"notes": ["By their coarse meshes of k-points, the list's energies can be several meV off.", "The magnetic order is undecided, since the lowest states are too close to rank with confidence. One of them has opposed spins and no net moment, and the values are for another.", "This is the lowest state found from 14 collinear starts. The list's distances and energies, per U, are from rougher runs with fewer k-points, on the structure relaxed from parallel spins. With the full k-points, and relaxed only where that promised a gain, the best other state lies within 0.1 meV per U of it. The list leaves out further states, from +14.8 up.", "It is a half-metal, with its gap in the minority spin. r²SCAN puts the filled 5f levels of uranium too high and the empty ones too low, which can close a gap, and then makes its magnetic order and spin polarisation unreliable."]}}